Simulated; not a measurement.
{"formula": "Li3Zn2SbO6", "space_group": "C2/m", "property": "point defect", "of": {"defect": "Li vacancy", "site": ["Li", "2a", 0, 0, 0]}, "method": {"name": "r²SCAN supercell at one k-point, searched from several starting structures in PBEsol, corrected for its size, and set against HSE06's band edges", "program": "VASP 6.6.1, with our DFT code for the band edges and the permittivity, and pydefect 0.10.1 for the correction", "known_error": "This sort of defect wasn't checked systematically, but donors' levels deeper than 0.1 eV were 0.4 eV from measured ones on average, and anion vacancies' 0.6 eV, and localised holes were up to 0.8 eV too deep; formation energies were 0.5 eV off for Schottky and Frenkel pairs, nearly all in halides, and a like calculation of neutral oxygen vacancies was 0.8 eV off."}, "notes": ["The remaining notes are on the crystal's structure and ground state.", "The gap in r²SCAN is typically 20 to 30% too narrow, by our tests."], "caution": "Some of these results are doubtful; see the notes after them.", "values": {"host_band_gap_eV": 4.55, "stable_charges": [0, -1], "further_charges_may_be_stable": true, "transition_levels": [{"charges": "0/-1", "above_valence_band_eV": 1.04, "below_conduction_band_eV": 3.51, "kind": "hole localised at the defect"}], "formation_energy_with_fermi_level_at_valence_band_top_eV": {"+1": 2.77, "0": 1.88, "-1": 2.92}, "formation_energy_with_fermi_level_in_mid_gap_eV": 0.64, "growth_for_these_energies": {"favours_the_defect": "most", "chemical_potentials_from_elements_at_0_K_eV": {"Li": -2.89}, "in_equilibrium_with": ["the phases into which the crystal would decompose, in its place", "O₂ gas at 1000 K and 1 bar", "solid ZnO from the Materials Project", "solid Li₃SbO₄ from the Materials Project", "solid LiZnSbO₄ (structure by analogy)"]}, "opposite_growth": {"chemical_potentials_from_elements_at_0_K_eV": {"Li": -1.76}, "in_equilibrium_with": ["the phases into which the crystal would decompose, in its place", "elemental Sb", "solid Li₃SbO₄ from the Materials Project", "solid Li₅SbO₅ from the Materials Project"], "adds_to_formation_energy_eV": 1.14}, "unpaired_electrons": {"0": 1, "-1": 0}}, "structure": {"cell": {"a": 5.246, "b": 9.035, "c": 5.181, "beta": 110.21}, "sites": [["Li", "2a", 0, 0, 0], ["Li", "4g", 0, 0.329, 0], ["Zn", "4h", 0, 0.1664, 0.5], ["Sb", "2d", 0, 0.5, 0.5], ["O", "4i", 0.263, 0, 0.7284], ["O", "8j", 0.235, 0.3425, 0.7356]], "relaxed_in": "r²SCAN", "starting_structure": "a calculated one from the Materials Project"}, "ground_state": {"method": "r²SCAN", "program": "our DFT code", "energy_above_hull_meV_per_atom": 13, "magnetic_order": "none"}, "notes_on_the_results": {"notes": ["Charges from +1 to −1 were calculated, in a supercell of 96 atoms whose images lie 10.4 Å apart. There, at one mean-value k-point, away from Γ, VASP relaxed eight defect structures with PBEsol, and then, with r²SCAN, the best at each charge that the defect held. A relaxation stops, often at its first step in the second functional, once it is predicted to gain under 4 meV more in the first or 8 meV in the second, and that gain is counted. One that runs out of steps may have up to 50 meV left. The size correction (after Kumagai and Oba) uses a static permittivity of 14 to 25 by axis. Of two sites it is on the one that is lowest at a charge of −1, by 0.04 eV in PBEsol. Its other charges were started only there, and on another site its levels may differ.", "Aligned by the mean electrostatic potential, HSE06's valence-band top lies 0.94 eV below r²SCAN's, and its conduction-band bottom 0.28 eV above r²SCAN's, whose gap is 3.33 eV with the supercell's settings. These values leave out spin–orbit coupling, which hardly changes the ground state's gap. Unless it is said below, a deep level stays put while those edges move, so its depth changes by that edge's shift.", "At the level (0/−1) the hole is localised on and around one Zn (one with 6 O neighbours). Its energy is taken from the orbital that it empties, in the distorted cell with that orbital filled, since r²SCAN would spread it out, and moves with the valence-band top from r²SCAN to HSE06. In our tests holes that spread this far over their neighbours came out 0.2 to 0.3 eV too deep in a cell of the usual size. It isn't known whether the defect can turn positive, since no starting structure put a second hole into the first one's distortion.", "At a charge of −1, its 6 nearest O (at first 2.13 to 2.29 Å away) move about 0.1 Å outwards. At a charge of 0 the defect has the localised hole. 34% of its orbital is on one Zn, with 56% in all on four O nearby. The Zn's 6 bonds to O, of 2.05 to 2.16 Å, change by between −0.15 and +0.04 Å.", "These energies put the crystal 13 meV per atom above its competing phases of other formulas, which is within the functional's error, so it is taken as level with them, which narrows the chemical potentials' range or fixes them.", "The following capture's numbers are only for information, and aren't settled, since the carrier is loosely trapped, and in GaN such a one's emission came out 0.8 eV too low. At a charge of 0 the defect can capture an electron from the conduction-band bottom, which frees 3.51 eV. The atoms then move, by 1.8 amu^½ Å in mass-weighted distance, and give 0.99 eV to phonons, so the emission peaks at 2.52 eV. Of that relaxation, 0.38 eV is the correction for the cell's size, mostly for the ions' polarisation beyond it. The motion and its forces are only those within the cell. By the forces that set off that motion, the phonons' mean energy is 66 meV, and so the Huang–Rhys factor is 15. That makes the band 0.60 eV wide at half its height in the cold, and 0.65 eV at 300 K. The two states' parabolas cross 1.6 eV up, which is the classical barrier to capture without light. Any error in HSE06's gap passes into these energies.", "With the Fermi level at the valence-band top, Zn on Li's site and a distant vacancy of Zn together cost 1.0 eV less, so there this vacancy may turn into such a pair. By this method a hole also traps itself in the perfect crystal, by 0.65 eV, so no more than the rest of its depth binds it to the defect.", "O₂ is taken as no richer than at 1000 K and 1 bar, and all else is at 0 K. With the Fermi level less than 1.63 eV below the conduction-band bottom its energy is below zero, so it would form until it had pushed the Fermi level back.", "HSE06 often makes so wide a gap too narrow, by a few tenths of an eV or, in the widest, by over 2 eV, so levels may lie further from one edge or both than is given, and one just inside the true gap may be missed. The edges' error also passes into the formation energies of charged states, and of those with a shallow or localised carrier."]}, "run_times": {"this_property": ["Our DFT code, r²SCAN single point (12 atoms, 100 k-points): 9 s on 4 vCPUs (AMD EPYC).", "Our DFT code, HSE06 single point with band energies (12 atoms, 40 k-points, bands at 2 k-points): 23 s on 16 vCPUs (AMD EPYC).", "Our DFT code, r²SCAN single point with band energies (12 atoms, 180 k-points, bands at 4 k-points): 12 s on 4 vCPUs (AMD EPYC).", "Our DFT code, r²SCAN DFPT Γ-point phonons, permittivity and Born charges with their ground state (12 atoms, 100 k-points, further k-points of its own for the field's response): 21 s on 16 vCPUs (AMD EPYC).", "pydefect, finite-size charge corrections, 14 runs: 2 to 4 s each on 4 vCPUs (AMD EPYC), summing to 41 s.", "Its runs, timed or not, include those on the perfect crystal, and any on an element, but not those behind its hull of competing phases."]}}